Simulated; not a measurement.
{"step": "the O vacancy + H₂ → 2 H on its cations", "site": "a vacancy of O", "place": "2.6 Å into the amorphous In₂O₃ from interface 2, amorphous In₂O₃ over amorphous HfO₂", "stack": "amorphous HfO₂ on amorphous In₂O₃", "series": ["the reactions of one O vacancy (at O53, a vacancy of O) in a stack of amorphous HfO₂ on amorphous In₂O₃, by the reagent", "the step the O vacancy + H₂ → 2 H on its cations, at the O vacancy of amorphous In₂O₃ in a stack of amorphous HfO₂ on amorphous In₂O₃, by its depth at interface 2, amorphous In₂O₃ over amorphous HfO₂"], "model": "The clean cell has 250 atoms and is 11.0 × 11.0 Å in the plane. It repeats 14 Å of amorphous In₂O₃ and 12 Å of amorphous HfO₂, with no vacuum. The periodic stack has 14 Å of amorphous In₂O₃ and 12 Å of amorphous HfO₂, with two abrupt interfaces and no hydrogen. Both glasses were melted and quenched together, with walls to keep their cations from mixing, on the learned potential NEP89, and then annealed on the learned potential PET-MAD, while a restraint kept the layers from polarising along the normal. This one was chosen from 8 that r²SCAN relaxed, by their energies, gaps, built-in fields and odd coordinations. r²SCAN aged it by keeping whichever of 420 local disturbances lowered it without ordering the glass further, and relaxed its atoms and its period at a fixed area. It is one model of many possible local structures.", "method": "Plane-wave PAW DFT in our DFT code, with waves that fade out about a cutoff of 510 eV and end at 561, the one k-point (¼, ¼, ¼) and 0.01 eV of Gaussian smearing. A model of springs sketched routes for this step, with its possible partners and the sides from which they meet. A learned potential followed those, and proposed 2 routes. The meta-GGA r²SCAN took a single point at each one's top, and relaxed the ends of the lowest 1, with all atoms free in a fixed lattice. It ran a climbing-image nudged elastic band of five inner images on 1 of them. The screened hybrid HSE06 then relaxed that route's ends and band again. The values in the double range-separated hybrid HISS are single points on HSE06's structures. The values in r²SCAN+rVV10 and the GGA RPBE are single points on r²SCAN's structures. The periodic images of each stage's fitted dipole are removed by this study's own model of layered dielectrics. Every functional's start, top and end were solved with a search for lower electronic states. This is one step at one site of one model, and another mechanism can be lower. The energies have no vibrations, tunnelling or temperature.", "known_errors": "Against 10 measured activation energies of H₂'s reaction with dangling bonds and of the H's loss, with zero-point terms, HSE06 was 0.35 eV off on average (16% of their size). That missed our marks, but beat predicting no change between like cases. The others' mean misses were: HISS 0.36 eV (17%), r²SCAN 0.39 eV (18%). At the Si and Ge of a channel, its barriers counted from H₂ in the gas were on average 0.33 eV too low (21%), and its energies to free an H atom 0.48 eV too high (18%). Some of the measured barriers count from H₂ dissolved in the oxide, which could move that first error by 0.1 eV (6%) either way. Those are all in Si, SiGe, SiC or SiO₂, and no other material's, passivant's or step's energy was checked. In 162 cases drawn at random, a wider search from another seed found a top over 0.1 eV lower in r²SCAN for 11, by up to 1.05 eV (65% of its barrier). In 124 cases, VASP's r²SCAN barrier on the same structures differed by 0.01 eV on average (0.9%).", "notes": ["In HSE06 and r²SCAN an atom over 5 Å away moves by over 0.4 Å between the ends, so the energies may include a change in the stack itself.", "The two paths differ in whether In2–O79, In16–O74, In49–O223 and In2–O216 change, so some of the functionals' spread may come from that.", "In HSE06, HISS, r²SCAN, r²SCAN+rVV10 and RPBE the start has two electrons in the stack's own bands, or on atoms further from the site. Its energy then may depend on this thin cell, so no barrier or reaction energy uses it."], "conventions": "The reaction energy is the end's less the start's. Each is this route's own local minimum, with the reactants or the products side by side, and their lowest form can lie well under it. Atoms keep their numbers in the clean stack, but for added ones and the site's own H, which follow those, and z runs across the layers. Each near atom is given in one periodic image, so a bond may cross the cell's edge. An IAO charge is an atom's charge in our DFT code's intrinsic atomic orbitals.", "bonds_in_HSE06": {"broken": ["In2–O79", "In9–O114", "In22–O240", "In28–O125", "In37–O80", "H251–H252"], "formed": ["In2–O216", "In14–H252", "In16–H251", "In19–O209", "In22–O114", "In25–H251", "In32–O80", "In33–O80", "In35–O101", "In37–H251", "In39–O125", "In45–O223"]}, "reverse_barrier_eV": {"HSE06": 1.26, "HISS": 1.54, "r²SCAN": 1.13, "r²SCAN+rVV10": 1.12, "RPBE": 0.89}, "paths": {"HSE06": {"distance_along_it_angstrom": [0.0, 1.11, 1.88, 3.02, 4.12, 5.2, 6.3], "uncorrected_energy_eV": [0.0, 0.12, 0.19, 0.65, 1.67, 0.67, 0.4], "lengths_angstrom": {"In2–O79": [2.48, 2.45, 2.43, 2.38, 2.4, 2.4, 2.87], "In2–O216": [3.05, 3.04, 3.02, 2.92, 2.86, 2.86, 2.4], "In9–O114": [2.24, 2.24, 2.24, 2.36, 2.86, 3.03, 3.11], "In9–H251": [2.92, 2.69, 2.61, 2.66, 2.74, 3.38, 3.98], "In14–H252": [2.26, 2.23, 2.22, 2.21, 1.85, 1.79, 1.84], "In16–H251": [5.13, 4.73, 4.49, 4.24, 3.68, 2.75, 2.02], "In19–O209": [2.79, 2.52, 2.4, 2.29, 2.27, 2.28, 2.29], "In22–O114": [3.33, 3.29, 3.26, 2.9, 2.34, 2.3, 2.29], "In22–O240": [2.24, 2.28, 2.31, 2.88, 3.26, 3.28, 3.29], "In25–H251": [2.32, 2.27, 2.3, 2.39, 1.96, 1.8, 1.89], "In28–O125": [2.29, 2.54, 2.86, 2.88, 2.9, 2.95, 2.95], "In32–O80": [2.68, 2.76, 2.79, 2.52, 2.27, 2.26, 2.18], "In33–O80": [3.1, 3.16, 3.19, 2.53, 2.22, 2.19, 2.16], "In35–O101": [3.08, 2.95, 2.82, 2.59, 2.54, 2.6, 2.32], "In37–O80": [2.19, 2.18, 2.18, 2.7, 2.94, 3.06, 3.16], "In37–H251": [3.83, 3.23, 2.85, 2.54, 2.03, 1.79, 2.0], "In39–O125": [3.22, 2.78, 2.39, 2.32, 2.27, 2.26, 2.26], "In45–O223": [3.55, 3.31, 2.93, 2.55, 2.47, 2.5, 2.48], "H251–H252": [0.76, 0.78, 0.77, 0.75, 1.05, 2.14, 2.38]}}, "r²SCAN": {"distance_along_it_angstrom": [0.0, 0.98, 1.84, 3.52, 5.12, 6.0, 7.05], "uncorrected_energy_eV": [0.0, 0.05, 0.05, 0.24, 1.72, 0.93, 0.59], "lengths_angstrom": {"In9–O114": [2.25, 2.26, 2.24, 2.26, 2.85, 3.03, 3.07], "In9–H251": [2.89, 2.53, 2.66, 2.63, 2.75, 3.22, 4.03], "In14–H252": [2.26, 2.33, 2.24, 2.25, 1.85, 1.8, 1.86], "In16–O74": [2.46, 2.46, 2.52, 2.89, 3.2, 3.22, 3.39], "In16–H251": [5.17, 4.91, 4.77, 4.34, 3.65, 2.91, 2.02], "In19–O209": [2.72, 2.72, 2.62, 2.32, 2.27, 2.27, 2.26], "In22–O114": [3.3, 3.3, 3.27, 3.2, 2.36, 2.3, 2.3], "In22–O240": [2.26, 2.26, 2.29, 2.4, 3.24, 3.26, 3.28], "In25–H251": [2.3, 2.42, 2.26, 2.33, 1.95, 1.8, 1.92], "In28–O125": [2.3, 2.29, 2.32, 2.86, 2.89, 2.94, 2.98], "In32–O80": [2.59, 2.61, 2.63, 2.69, 2.29, 2.27, 2.21], "In33–O80": [3.0, 3.02, 3.03, 3.09, 2.24, 2.2, 2.17], "In35–O101": [2.96, 2.96, 2.89, 2.58, 2.46, 2.48, 2.38], "In37–O80": [2.21, 2.21, 2.21, 2.23, 2.91, 3.04, 3.14], "In37–H251": [3.79, 3.09, 3.13, 2.6, 1.99, 1.77, 1.98], "In39–O125": [3.22, 3.22, 3.14, 2.37, 2.28, 2.27, 2.27], "In45–O223": [3.65, 3.64, 3.56, 2.56, 2.44, 2.46, 2.44], "In49–O223": [2.49, 2.5, 2.59, 3.56, 3.6, 3.62, 3.65], "H251–H252": [0.76, 0.74, 0.77, 0.75, 1.09, 2.02, 2.38]}}}, "hydrogen's_vibrations_in_r²SCAN": {"moving_atoms_with_all_others_held": ["H251", "H252"], "harmonic_modes_per_cm": {"start": [277, 571, 724, 746, 1032, 4059], "top": ["1092i", 653, 867, 934, 1329, 1345], "end": [627, 795, 977, 1179, 1375, 1426]}, "zero_point_energy_to_add_eV": {"barrier": {"H": -0.141, "D": -0.1}, "reverse_barrier": {"H": -0.078, "D": -0.055}, "reaction_energy": {"H": -0.064, "D": -0.045}}}, "rates": {"about": "Estimates as (kT/h) exp(−barrier/kT), with any zero-point term above, and with no entropy or tunnelling. They are for atoms that already lie as at that end, so the supply of a reactant isn't in them. A barrier under 0.15 eV has none, nor has a path with no top between its ends, or an end that is held or that lies over a dip. The isotope ratio is from the harmonic partition functions of the modes above. An error of 0.1 eV is a factor of 18 at 125 °C, and of 6 at 400 °C.", "reverse at 125 °C": {"log10_per_second": {"HSE06": -2.0, "HISS": -5.6, "r²SCAN": -0.4, "r²SCAN+rVV10": -0.3, "RPBE": 2.6}, "spread_in_decades": 8.2, "rate_over_that_with_D_for_every_moving_H": 2.0}, "reverse at 400 °C": {"log10_per_second": {"HSE06": 4.3, "HISS": 2.2, "r²SCAN": 5.3, "r²SCAN+rVV10": 5.3, "RPBE": 7.1}, "spread_in_decades": 4.9, "rate_over_that_with_D_for_every_moving_H": 1.6}}, "electrons_in_HSE06": {"gap of amorphous In₂O₃, eV": 2.04, "start": {"iao_charges": {"H251": -0.02, "H252": 0.09, "In14": 1.21, "In25": 1.15, "In9": 1.2, "In37": 1.18}}, "top": {"iao_charges": {"H251": -0.01, "H252": -0.13, "In14": 1.1, "In25": 1.01, "In9": 1.2, "In37": 0.99}, "localised orbitals over the valence edge of amorphous In₂O₃": [{"eV": 2.16, "spin": "both", "filling": 1.0, "largest_shares": {"H252": 0.16, "H251": 0.15, "In37": 0.09, "O80": 0.08}}]}, "end": {"iao_charges": {"H251": -0.2, "H252": -0.24, "In14": 1.11, "In25": 1.08, "In9": 1.19, "In37": 1.16}, "localised orbitals over the valence edge of amorphous In₂O₃": [{"eV": 0.25, "spin": "both", "filling": 1.0, "largest_shares": {"H252": 0.18, "H251": 0.17, "O80": 0.11, "O54": 0.06}}]}}, "ends_in_HSE06": {"start": [{"atom": "H251", "bonds_angstrom": {"H252": 0.757}}, {"atom": "H252", "bonds_angstrom": {"H251": 0.757}}, {"atom": "In14", "bonds_angstrom": {"O216": 2.084, "O54": 2.09, "O215": 2.101, "O82": 2.127, "O77": 2.368}}, {"atom": "In25", "bonds_angstrom": {"O77": 2.094, "O80": 2.1, "O63": 2.102, "O182": 2.125, "O192": 2.216}}, {"atom": "In9", "bonds_angstrom": {"O63": 2.151, "O213": 2.164, "O94": 2.19, "O71": 2.202, "O114": 2.241, "O211": 2.252}}, {"atom": "In37", "bonds_angstrom": {"O54": 2.119, "O71": 2.173, "O223": 2.181, "O80": 2.189, "O83": 2.199, "O240": 2.313}}], "end": [{"atom": "H251", "bonds_angstrom": {"In25": 1.892, "In37": 1.995, "In16": 2.025}, "bond_angles_degrees": [102.5, 106.7, 129.5]}, {"atom": "H252", "bonds_angstrom": {"In14": 1.841}}, {"atom": "In14", "bonds_angstrom": {"H252": 1.841, "O216": 2.159, "O215": 2.163, "O82": 2.179, "O54": 2.212, "O77": 2.423}}, {"atom": "In25", "bonds_angstrom": {"H251": 1.892, "O63": 2.14, "O182": 2.167, "O77": 2.175, "O192": 2.212, "O80": 2.415}}, {"atom": "In9", "bonds_angstrom": {"O211": 2.107, "O63": 2.118, "O213": 2.121, "O71": 2.208, "O94": 2.241}}, {"atom": "In37", "bonds_angstrom": {"H251": 1.995, "O71": 2.13, "O240": 2.143, "O54": 2.147, "O223": 2.167, "O83": 2.249}}]}, "near_atoms_in_HSE06_angstrom": {"start": {"H252": [-0.29, 0.56, -0.58], "H251": [-0.11, -0.03, -1.01], "In14": [1.95, 0.47, -0.36], "O211": [-0.91, 2.08, 0.0], "In9": [-2.52, 0.59, 0.52], "In25": [-0.46, -2.32, -0.88], "O77": [1.42, -1.58, -1.42], "O54": [1.44, -0.4, 1.47], "O63": [-2.24, -1.23, -0.59], "In37": [0.06, -1.68, 2.44], "O71": [-1.68, -0.39, 2.31], "O215": [1.68, 0.96, -2.38], "O216": [2.02, 2.33, 0.56], "O192": [-0.74, -1.5, -2.92], "O179": [-1.28, 1.35, -2.9], "Hf138": [-0.87, 2.99, -1.82], "Hf151": [1.19, -0.86, -3.42], "In35": [0.29, 3.34, 1.25], "In40": [-2.65, -0.34, -2.56], "O82": [3.69, -0.76, -0.26], "O94": [-3.61, 1.11, -1.31], "In2": [1.97, 0.98, 3.3], "O213": [-3.08, 2.05, 2.01], "O223": [1.08, -0.72, 4.12], "In45": [-1.72, 1.38, 3.48], "O80": [-0.43, -3.25, 1.0], "In22": [3.47, -1.45, 1.73], "O240": [1.99, -2.95, 2.49], "O182": [-0.47, -4.14, -1.97], "In16": [1.33, -4.45, 1.17], "O62": [2.33, -4.16, -0.61], "In28": [3.83, 2.92, 1.42], "O83": [-1.16, -2.79, 3.9], "O114": [-4.46, -0.46, 0.95], "O101": [-2.21, 5.13, 1.23], "In27": [-5.07, 0.99, 2.38], "In33": [-2.02, -5.25, -0.77], "In32": [-2.06, -4.47, 2.75], "In11": [-0.22, -1.11, 5.67], "In19": [-4.01, 4.0, 1.76], "O209": [5.48, 2.02, 0.51], "O79": [3.48, 0.66, 5.23], "In39": [-3.5, 4.45, 5.06], "O125": [5.47, 3.01, 3.01]}, "top, those over 0.1 Å from the start": {"H252": [0.0, 0.0, 0.0], "H251": [-0.06, -0.91, 0.51], "In14": [1.78, 0.44, -0.24], "In9": [-2.32, 0.64, 0.51], "In25": [-0.49, -2.33, -0.76], "O54": [1.9, -0.47, 1.78], "O63": [-2.35, -1.2, -0.54], "O71": [-1.83, -0.49, 2.34], "O216": [1.95, 2.28, 0.75], "O192": [-0.75, -1.45, -2.8], "Hf151": [1.18, -0.8, -3.33], "In35": [0.11, 3.39, 1.27], "O82": [3.67, -0.56, -0.33], "O213": [-2.9, 1.94, 2.06], "O223": [0.47, -0.23, 4.02], "In45": [-1.51, 1.18, 3.59], "O80": [-0.97, -3.89, 0.82], "In22": [3.96, -1.15, 1.68], "O240": [1.62, -3.15, 2.73], "O182": [-0.37, -4.09, -2.01], "In16": [1.08, -4.35, 1.13], "O62": [2.33, -4.26, -0.5], "In28": [3.82, 2.81, 1.42], "O114": [-4.86, -0.56, 1.06], "O101": [-2.08, 4.7, 1.31], "In27": [-4.82, 1.06, 2.5], "In33": [-1.97, -5.26, -0.6], "In32": [-2.11, -4.6, 2.64], "In19": [-4.03, 3.87, 1.62], "O209": [5.68, 2.22, 0.73], "O79": [3.37, 0.56, 5.23], "In39": [-3.69, 4.16, 4.8], "O125": [5.92, 3.03, 3.41]}, "end, those over 0.1 Å from the start": {"H252": [-0.15, -0.19, -0.14], "H251": [0.55, -2.28, 0.76], "In14": [1.6, 0.36, -0.24], "O211": [-0.81, 2.1, -0.11], "In9": [-2.17, 0.6, 0.46], "In25": [-0.5, -2.23, -0.8], "O77": [1.48, -1.7, -1.52], "O54": [1.79, -0.5, 1.79], "O63": [-2.39, -1.26, -0.53], "In37": [0.14, -1.6, 2.59], "O71": [-1.67, -0.51, 2.3], "O215": [1.64, 1.02, -2.31], "O216": [1.85, 2.17, 0.91], "O192": [-0.77, -1.41, -2.84], "Hf138": [-0.8, 3.04, -1.9], "In35": [-0.04, 3.5, 1.26], "O82": [3.58, -0.55, -0.29], "O94": [-3.59, 1.11, -1.2], "In2": [1.86, 1.19, 3.1], "O213": [-2.91, 1.84, 2.01], "O223": [0.5, -0.1, 4.11], "In45": [-1.55, 1.19, 3.59], "O80": [-1.12, -3.9, 0.83], "In22": [3.9, -1.11, 1.72], "O240": [1.58, -3.17, 2.83], "O182": [-0.41, -4.04, -1.99], "In16": [1.0, -4.23, 1.11], "O62": [2.31, -4.26, -0.48], "In28": [3.78, 2.8, 1.39], "O114": [-4.97, -0.62, 1.09], "O101": [-2.07, 4.62, 1.31], "In27": [-4.84, 1.01, 2.48], "In33": [-2.01, -5.24, -0.62], "In32": [-2.15, -4.61, 2.62], "In19": [-4.04, 3.82, 1.6], "O209": [5.63, 2.17, 0.72], "O79": [3.5, 0.57, 5.37], "In39": [-3.72, 4.17, 4.78], "O125": [5.94, 3.0, 3.39]}}, "run_times": ["r²SCAN relaxation in our DFT code (250 atoms): 114 s on 16 vCPUs (AMD EPYC).", "r²SCAN single point with a search for lower states in our DFT code, 5 runs (249 to 251 atoms): 163 to 392 s each on 32 vCPUs (AMD EPYC, Intel Xeon).", "sketches of the reaction's routes from a model of springs: 4 s on 2 vCPUs (AMD EPYC).", "searches for saddles and their ends with a learned potential, and not DFT (251 atoms): 76 s on one shared H100.", "r²SCAN single point in our DFT code, 2 runs (251 atoms): 79 to 152 s each on 16 vCPUs (Intel Xeon).", "r²SCAN relaxation of a reaction's end in our DFT code, 3 runs (249 to 251 atoms): 175 to 312 s each on 16 vCPUs (AMD EPYC, Intel Xeon).", "r²SCAN elastic band in our DFT code (251 atoms): 744 s on 32 vCPUs (AMD EPYC).", "HSE06 relaxation in our DFT code (250 atoms): 29 s on one H200.", "HSE06 single point with a search for lower states in our DFT code, 5 runs (249 to 251 atoms): 55 to 66 s each on one H200.", "HSE06 relaxation of a reaction's end in our DFT code, 3 runs (249 to 251 atoms): 22 to 28 s each on one H200.", "HSE06 elastic band in our DFT code (251 atoms): 185 s on one H200.", "HISS single point with a search for lower states in our DFT code, 5 runs (249 to 251 atoms): 76 to 102 s each on one H200.", "RPBE single point with a search for lower states in our DFT code, 5 runs (249 to 251 atoms): 100 to 321 s each on 32 vCPUs (AMD EPYC, Intel Xeon).", "r²SCAN+rVV10 single point with a search for lower states in our DFT code, 5 runs (249 to 251 atoms): 97 to 297 s each on 32 vCPUs (AMD EPYC, Intel Xeon).", "r²SCAN displacements of hydrogen in our DFT code, 3 runs (251 atoms): 463 to 817 s each on 16 vCPUs (AMD EPYC, Intel Xeon)."]}